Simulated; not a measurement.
{"formula": "Ti4ZnC2Bi", "space_group": "P-6m2", "property": "relaxed structure and formation energy", "method": {"name": "r²SCAN", "program": "dft", "known_error": "On alloys and other crystals with few anions or none in our tests, it missed measured formation enthalpies by 0.05 eV per atom and volumes by 1.5% on average. Its competing phases and elements may have used any of our builds. Put on one zero, their energies agreed within 0.13 meV per atom in nine of ten, but about one magnetic run in fifty ended in another state."}, "notes": ["A learned potential took the relaxation's first steps, and DFT finished it. No distortion of lower symmetry was looked for, except any that an order of spins or orbitals brings, so the crystal may be unstable against one.", "The values with spin–orbit coupling rest on a further run, with no atom moved. All the others leave it out.", "The hull is built from a list of measured and predicted phases of these elements, in the same method. Most of those were relaxed by a learned potential and then loosely by DFT, which in a few left the potential's cell as it was.", "In our tests the cohesive energies of 22 transition metals missed by 0.4 eV per atom on average, and a compound carries its elements' errors in proportion.", "Without spin–orbit coupling, which lowers free atoms of Tl, Pb, Bi and Po, the cohesive energy is too high.", "The states at the Fermi level are averaged over about 0.1 eV.", "A label such as Ti1 counts that element's sites, in the structure's order.", "Our list of phases has no other structure of this formula, so none was compared."], "values": {"formation_energy_eV_per_atom": -0.583, "energy_above_hull_meV_per_atom": 94, "cohesive_energy_eV_per_atom": 5.3, "band_gap_eV": 0.0, "states_at_fermi_level_per_eV_per_atom": 0.54, "unenhanced_sommerfeld_coefficient_mJ_per_K2_per_mol_of_atoms": 1.26, "density_g_per_cm3": 6.87, "volume_Å3_per_atom": 14.81, "magnetic_order": "none", "formation_energy_with_spin_orbit_eV_per_atom": -0.573, "band_gap_with_spin_orbit_eV": 0.0, "states_at_fermi_level_with_spin_orbit_per_eV_per_atom": 0.53, "dimensions_of_bonding": 3, "is_polar": false, "nearest_neighbours_Å": {"Ti–C": 2.13, "Ti–Zn": 2.86, "Ti–Bi": 3.02}, "neighbours": {"Ti1": "3 C at 2.13 Å, 9 Ti (3 at 2.86 and 6 at 3.17 Å) and 3 Bi at 3.02 Å", "Ti2": "3 C at 2.14 Å, 3 Zn at 2.86 Å and 9 Ti (3 at 2.86 and 6 at 3.17 Å)", "Zn": "6 Ti at 2.86 Å and 6 Zn at 3.17 Å [anticuboctahedron]", "C": "6 Ti (3 at 2.13 and 3 at 2.14 Å) [CTi₆ octahedron, angles 84 to 96°]", "Bi": "6 Ti at 3.02 Å and 6 Bi at 3.17 Å [anticuboctahedron]"}, "lowest_mixture_of_other_formulas": [{"formula": "Ti2CBi", "space_group": "P2_1/m", "share_of_atoms": 0.5, "formation_energy_eV_per_atom": -0.673, "structure_is_by_analogy": true}, {"formula": "Ti3Zn3C", "space_group": "Fd-3m", "share_of_atoms": 0.292, "formation_energy_eV_per_atom": -0.521, "structure_is_from": "the Materials Project"}, {"formula": "Ti3C2", "space_group": "Fddd", "share_of_atoms": 0.208, "formation_energy_eV_per_atom": -0.903, "structure_is_from": "Alexandria"}], "energy_above_that_mixture_meV_per_atom": 94}, "structure": {"cell": {"a": 3.172, "c": 13.596}, "sites": [["Ti", "2g", 0, 0, 0.3233], ["Ti", "2h", "1/3", "2/3", 0.1615], ["Zn", "1a", 0, 0, 0], ["C", "2i", "2/3", "1/3", 0.2435], ["Bi", "1d", "1/3", "2/3", 0.5]], "relaxed_in": "r²SCAN", "before_relaxation": {"source": "a calculated one from the Open Quantum Materials Database", "space_group": "P-6m2", "cell": {"a": 3.182, "c": 13.626}, "sites": [["Ti", "2g", 0, 0, 0.3239], ["Ti", "2h", "1/3", "2/3", 0.1619], ["Zn", "1a", 0, 0, 0], ["C", "2i", "2/3", "1/3", 0.2432], ["Bi", "1d", "1/3", "2/3", 0.5]]}}, "notes_on_the_results": {"notes": ["Through its 3 C, each Ti shares edges with 3 Ti, and corners with 9 Ti (Ti–C–Ti 95 to 179°). That count leaves out Zn and Bi.", "The formation energy is relative to ω-Ti (lower in r²SCAN than its usual form), hcp Zn, graphite and rhombohedral Bi.", "No lower state came from starting with parallel spins."]}, "run_times": {"relaxation_and_ground_state": ["The learned potential PET-MAD, first guess at the structure, which DFT may not use (8 atoms): 11 s on 4 vCPUs (Intel Xeon).", "r²SCAN single point, 5 runs (8 atoms): from 6 s (363 k-points, light settings) to 15 s (1,024 k-points) on 4 vCPUs (AMD EPYC), summing to 47 s.", "r²SCAN relaxation (8 atoms, 432 k-points, 6 steps): 17 s on 4 vCPUs (AMD EPYC).", "r²SCAN single point with band energies (8 atoms, 432 k-points, bands at 164 k-points): 22 s on 4 vCPUs (AMD EPYC).", "r²SCAN single point with density of states (8 atoms, 243 k-points, 1,944-point k-mesh for the density of states): 16 s on 4 vCPUs (AMD EPYC).", "r²SCAN+SOC single point with density of states (8 atoms, 243 k-points, 1,944-point k-mesh for the density of states): 15 s on 16 vCPUs (AMD EPYC).", "Together these used 12 vCPU-minutes."]}}